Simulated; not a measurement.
{"formula": "Ti4Pd4Zn", "space_group": "I4/mmm", "property": "electric field gradients and quadrupole couplings", "method": {"name": "r²SCAN", "program": "our DFT code", "known_error": "In our tests on 74 crystals, 83 quadrupole couplings of various elements lay typically 10% from the measured ones, and within 25% four times in five, though small ones can be far off."}, "notes": ["The gradients are for atoms at rest. Vzz is the tensor's principal value of largest size. A coupling is the size of eQVzz/h, for the isotope's tabulated quadrupole moment Q (Stone, IAEA, INDC(NDS)-0833, 2021).", "The gradient at Pd is what is left of large parts that cancel. In our repeats of gradients over 0.3 × 10²¹ V/m² that passed our other checks, our DFT code's and VASP's sizes differed by over a quarter at 3 of 36 sites of Pd and 12 of 55 of Pt."], "caution": "Some of these results are doubtful; see the notes after them.", "values": {"sites": {"Ti": {"Vzz_1e21_V_per_m2": 0.28, "asymmetry": 0.67, "isotope": "49Ti", "quadrupole_coupling_size_MHz": 1.65, "highest_NQR_line_MHz": 0.336}, "Pd": {"Vzz_1e21_V_per_m2": 2.88, "asymmetry": 0.27, "isotope": "105Pd", "quadrupole_coupling_size_MHz": 46.0, "highest_NQR_line_MHz": 13.6}, "Zn": {"Vzz_1e21_V_per_m2": -1.58, "asymmetry": 0.0, "Vzz_axis": "along c", "isotope": "67Zn", "quadrupole_coupling_size_MHz": 4.65, "highest_NQR_line_MHz": 1.4}}}, "structure": {"cell": {"a": 8.466, "c": 3.833}, "sites": [["Ti", "8i", 0.329, 0, 0], ["Pd", "8h", 0.3334, 0.3334, 0], ["Zn", "2a", 0, 0, 0]], "relaxed_in": "r²SCAN", "starting_structure": "a calculated one from the Alexandria database"}, "ground_state": {"method": "r²SCAN", "program": "our DFT code", "energy_above_hull_meV_per_atom": 90, "magnetic_order": "none"}, "notes_on_the_results": {"notes": ["At Ti and Pd, a coarser mesh of k-points may change the gradient by up to a quarter, or by 0.04 × 10²¹ V/m² where it is small."]}, "run_times": {"this_property": ["Our DFT code, r²SCAN single point with electric field gradients (9 atoms, 3,000 k-points): 24 s on 16 vCPUs (Intel Xeon).", "Our DFT code, r²SCAN single point with electric field gradients (9 atoms, 1,440 k-points): 64 s on 4 vCPUs (Intel Xeon).", "Together these used 11 vCPU-minutes."]}}